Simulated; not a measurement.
{"formula": "K2CuBr2Cl", "space_group": "Cmcm", "property": "refractive index and optical absorption", "method": {"name": "r²SCAN+rVV10 by independent particles, moved to HSE06's gap, without excitons, local fields, phonons or spin–orbit coupling", "program": "dft", "known_error": "In our tests on 54 crystals with direct gaps over 1.2 eV, it missed the refractive index measured below the gap by 3% on average, while Abbe numbers were about a quarter too high, and absorption near the edge was often only half the measured."}, "notes": ["The onsets share the error of HSE06's gap. In our tests on 80 compounds of Cu or Ag, HSE06 missed the measured gap by 0.35 eV on average, and was usually too narrow.", "The remaining notes are on the crystal's structure and ground state.", "r²SCAN binds monovalent Cu in halides too weakly against divalent Cu and the metal, by 0.3 to 0.5 eV for each Cu atom in our tests against measurement. So it makes the real CuCl, CuBr and CuI unstable, and halides with less Cu too stable.", "r²SCAN+rVV10 puts Cu's and Ag's filled d levels too high, so such a compound's gap is typically 1 to 2 eV too narrow, and can close."], "caution": "The crystal's structure or ground state is in some doubt; see the notes after the results.", "values": {"refractive_index_at_long_wavelengths": 1.69, "electronic_permittivity": 2.86, "refractive_index_at_589_nm": 1.72, "refractive_index_at_589_nm_by_polarisation": {"along a": 1.75, "along b": 1.72, "along c": 1.7}, "birefringence_at_long_wavelengths": 0.05, "birefringence_at_589_nm": 0.053, "abbe_number": 29, "onset_of_direct_absorption_at_1_per_μm_eV": 3.94, "onset_above_band_gap_eV": 0.69, "onset_of_direct_absorption_at_10_per_μm_eV": 5.18, "direct_absorption_at_589_nm_per_μm": 0, "efficiency_of_an_ideal_solar_cell_0.5_μm_thick_by_direct_absorption_percent": 0.6}, "structure": {"cell": {"a": 15.331, "b": 6.899, "c": 6.915}, "sites": [["K", "8g", 0.1393, 0.2048, 0.25], ["Cu", "4c", 0, 0.7543, 0.25], ["Br", "8g", 0.1506, 0.6714, 0.25], ["Cl", "4a", 0, 0, 0]], "relaxed_in": "r²SCAN+rVV10", "starting_structure": "a calculated one from the Alexandria database"}, "ground_state": {"method": "r²SCAN+rVV10", "program": "dft", "energy_above_hull_meV_per_atom": 71, "magnetic_order": "none"}, "notes_on_the_results": {"notes": ["Every transition is moved up by 1.26 eV, which makes the least direct gap 3.26 eV, as in HSE06. That is also its band gap.", "The transition across r²SCAN+rVV10's least direct gap, at Γ, is weak: its Kane energy 2|p|²/m is 0.08 eV, as a mean over polarisations (0.00 along a, 0.24 along b and 0.00 along c). The first transition at that point whose mean Kane energy is 1 eV or more lies 2.87 eV higher.", "Direct absorption that is under 1 per μm, but can still matter in a thick piece, begins at the least direct gap of 3.26 eV.", "Some polarisation reaches 1 per μm at 3.88 eV, and at 4.43 eV all of them do, a spread of 0.55 eV. By axis, it is first reached at 3.88 eV along a, 4.22 eV along b and 4.43 eV along c.", "Up to 10 eV, the mean ε₂, smoothed by 0.1 eV, has a peak of 1.6 at 5.6 eV.", "The remaining notes are on the crystal's structure and ground state.", "The crystal's relaxation moved far from the starting structure.", "The crystal's relaxation began in space group Cmc2_1 with 12 atoms in the primitive cell, and ended within 0.03 Å of the higher symmetry of space group Cmcm."]}, "run_times": {"this_property": ["HSE06 single point with band energies (12 atoms, 36 k-points, bands at 3 k-points): 24 s on 16 vCPUs (Intel Xeon).", "r²SCAN+rVV10 single point with independent-particle optics (12 atoms, 48 k-points, 24-point k-mesh for the optics, 123 bands, k·p interpolation between the k-points): 1.7 min on 4 vCPUs (Intel Xeon).", "r²SCAN+rVV10 single point with independent-particle optics (12 atoms, 48 k-points, 1 k-point for the optics, 24 empty bands): 87 s on 4 vCPUs (Intel Xeon).", "Together these used 19 vCPU-minutes."]}}